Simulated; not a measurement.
{"formula": "Cu2CdGeSe2S2", "space_group": "C2", "property": "point defect", "of": {"defect": "Se vacancy"}, "method": {"name": "r²SCAN supercell at one k-point, searched from several starting structures in PBEsol, corrected for its size, and set against HSE06's band edges", "program": "VASP 6.6.1, with our DFT code for the band edges and the permittivity, and pydefect 0.10.1 for the correction", "known_error": "Seven anion vacancies' levels were 0.6 eV from measured ones on average; formation energies were 0.5 eV off for Schottky and Frenkel pairs, nearly all in halides, and a like calculation of neutral oxygen vacancies was 0.8 eV off."}, "notes": ["The remaining notes are on the crystal's structure and ground state.", "r²SCAN puts Cu's and Ag's filled d levels too high, so such a compound's gap is typically 0.6 to 1.1 eV too narrow, and can close."], "caution": "Some of these results are doubtful; see the notes after them.", "structure": {"cell": {"a": 12.092, "b": 5.626, "c": 5.64, "beta": 117.02}, "sites": [["Cu", "4c", 0.2505, 0, 0.2798], ["Cd", "2a", 0, 0.4955, 0], ["Ge", "2b", 0, 0.015, 0.5], ["Se", "4c", 0.1381, 0.7775, 0.8663], ["S", "4c", 0.1313, 0.2344, 0.4021]], "relaxed_in": "r²SCAN", "starting_structure": "a calculated one from the Open Quantum Materials Database"}, "values": {"host_band_gap_eV": 1.2, "stable_charges": [0], "further_charges_may_be_stable": true, "transition_levels": [], "formation_energy_with_fermi_level_at_valence_band_top_eV": {"0": 1.51}, "formation_energy_with_fermi_level_in_mid_gap_eV": 1.51, "growth_for_these_energies": {"favours_the_defect": "most", "chemical_potentials_from_elements_at_0_K_eV": {"Se": -0.48}, "in_equilibrium_with": ["the phases into which the crystal would decompose, in its place", "elemental Ge", "solid GeSe₂ from the Materials Project"]}}, "ground_state": {"method": "r²SCAN", "program": "our DFT code", "energy_above_hull_meV_per_atom": 12, "magnetic_order": "none"}, "notes_on_the_results": {"notes": ["Charges from +2 to 0 were calculated, in a supercell of 48 atoms whose images lie 10.4 Å apart. There, at one mean-value k-point, away from Γ, VASP relaxed six defect structures with PBEsol, and then, with r²SCAN, the best at each charge that the defect held. A relaxation stops, often at its first step in the second functional, once it is predicted to gain under 4 meV more in the first or 8 meV in the second, and that gain is counted. One that runs out of steps may have up to 50 meV left. The size correction (after Kumagai and Oba) uses a static permittivity of 11.2 to 11.5 by axis, from our DFT code's perturbation theory with r²SCAN. That functional gives this crystal a direct gap of only 0.44 eV, so the permittivity is a rough one, from a coarse k-mesh that avoids the points of high symmetry.", "Aligned by the mean electrostatic potential, HSE06's valence-band top lies 0.59 eV below r²SCAN's, and its conduction-band bottom 0.15 eV above r²SCAN's, whose gap is 0.46 eV with the supercell's settings. Unless it is said below, a deep level stays put while those edges move, so its depth changes by that edge's shift.", "The defect is neutral at every Fermi level, with no level in the gap.", "At a charge of 0, its nearest Ge (at first 2.39 Å away) moves about 0.4 Å inwards, its 2 nearest Cu (at first 2.44 Å away) move about 0.5 Å outwards, and its nearest Cd (at first 2.65 Å away) moves about 0.55 Å inwards.", "These energies put the crystal 12 meV per atom above its competing phases of other formulas, which is within the functional's error, so it is taken as level with them, which narrows the chemical potentials' range or fixes them.", "No run was made at a negative charge, since the search stops where PBEsol shows no level of the defect's own for more electrons, so such a state isn't ruled out."]}, "run_times": {"this_property": ["Our DFT code, r²SCAN single point (8 atoms, 60 k-points): 11 s on 4 vCPUs (Intel Xeon 6975P-C).", "Our DFT code, HSE06 single point with band energies (8 atoms, 5×5×5 k-mesh, bands at 2 k-points): 2.0 min on 16 vCPUs (AMD EPYC).", "Our DFT code, r²SCAN single point with band energies (8 atoms, 5×5×5 k-mesh, bands at 4 k-points): 14 s on 4 vCPUs (AMD EPYC).", "Our DFT code, r²SCAN DFPT permittivity and Born charges with their ground state (8 atoms, 48 k-points): 1.8 min on 16 vCPUs (AMD EPYC).", "Our DFT code, r²SCAN DFPT Γ-point phonons with their ground state (8 atoms, 48 k-points): 12 min on 16 vCPUs (AMD EPYC).", "pydefect, finite-size charge corrections, 3 runs: 2 to 3 s each on 4 vCPUs, summing to 8 s.", "Its runs, timed or not, include those on the perfect crystal, and any on an element, but not those behind its hull of competing phases."]}}